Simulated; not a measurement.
{"formula": "Li2Pt3B", "space_group": "P4_332", "property": "sound speeds, the Debye temperature, and rough estimates of the thermal conductivity", "method": {"name": "Christoffel's equation for sound, starting from the crystal as relaxed in BEEF-vdW", "program": "VASP 6.6.1", "in_general": "The elastic constants, from strained cells in the ground state's own method, give the speeds and the Debye temperature. Cahill's model gives the conductivity of a glass, and Slack's formula a rough one for the crystal, with no scattering calculated and the anharmonicity guessed from Poisson's ratio. In our test on 51 measured crystals, with r²SCAN's elastic constants, Slack's was typically off by a factor of 2.6, either way. The ground state's own program gives the stresses. Our own scripts fit the elastic constants to them, and apply the published formulas."}, "values": {"longitudinal_sound_speed_of_a_polycrystal_in_km/s": null, "shear_sound_speed_of_a_polycrystal_in_km/s": null, "Debye_mean_of_the_sound_speeds_in_km/s": null, "highest_sound_speed_in_any_direction_in_km/s": null, "lowest_sound_speed_in_any_direction_in_km/s": null, "acoustic_impedance_of_a_polycrystal_in_MRayl": null, "Debye_temperature_from_the_elastic_constants_in_K": null, "least_lattice_thermal_conductivity_at_300_K_by_Cahill's_model_in_W/(m_K)": null, "lattice_thermal_conductivity_at_300_K_by_Slack's_formula_in_W/(m_K)": null}, "structure": {"cell": {"a": 6.872}, "sites": [["Li", "8c", 0.4456, 0.4456, 0.4456], ["Pt", "12d", 0.125, 0.6907, 0.5593], ["B", "4a", 0.125, 0.125, 0.125]], "relaxed_in": "BEEF-vdW", "starting_structure": "a measured one from the Crystallography Open Database"}, "notes_on_the_results": {"notes": ["Sound, from the elastic constants by VASP's BEEF-vdW: not settled. Two cells with opposite strains lie on average 4.45 meV per atom lower than they would if their stress were linear in the strain, so the stresses give no reliable elastic constants. That happens where a strain of that size tips the atoms towards another arrangement."]}, "run_times": {"this_calculation": ["The learned potential PET-OMat, finite-difference Hessian to precondition DFT's relaxation, 3 runs (24 atoms): 11 to 15 s each on 4 vCPUs, summing to 38 s.", "VASP, BEEF-vdW relaxation in a fixed cell for the elastic constants, 3 runs (24 atoms, 9×9×9 k-mesh): from 7.4 min (2 steps) to 89 min (10 steps) on 32 vCPUs, summing to 2.6 h.", "VASP, BEEF-vdW single point for the elastic constants (24 atoms, 9×9×9 k-mesh): 3.1 min on 32 vCPUs (AMD EPYC).", "Together these used 86 vCPU-hours."]}}